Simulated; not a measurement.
{"formula": "Hf3Mo2Ag", "space_group": "P4/mmm", "property": "electric field gradients and quadrupole couplings", "method": {"name": "r²SCAN", "program": "dft", "known_error": "In our tests on 74 crystals, 83 quadrupole couplings of various elements lay typically 10% from the measured ones, and within 25% four times in five, though small ones can be far off."}, "notes": ["The gradients are for atoms at rest. Vzz is the tensor's principal value of largest size. A coupling is the size of eQVzz/h, for the isotope's tabulated quadrupole moment Q (Stone, IAEA, INDC(NDS)-0833, 2021). A site's number counts its element's sites in the structure's order.", "Spin–orbit coupling is left out, which can move the gradients at and beside Hf. In our tests it moved some heavy elements' by next to nothing, and Bi's in Bi₂Se₃ by over half."], "caution": "Some of these results are doubtful; see the notes after them.", "structure": {"cell": {"a": 3.353, "c": 9.992}, "sites": [["Hf", "1a", 0, 0, 0], ["Hf", "2g", 0, 0, 0.3165], ["Mo", "2h", 0.5, 0.5, 0.1683], ["Ag", "1d", 0.5, 0.5, 0.5]], "relaxed_in": "r²SCAN", "starting_structure": "a calculated one from the Alexandria database"}, "values": {"sites": {"Hf1": {"Vzz_1e21_V_per_m2": -5.68, "asymmetry": 0.0, "Vzz_axis": "along c (towards a neighbouring Hf)", "isotope": "177Hf", "quadrupole_coupling_size_MHz": 463, "highest_NQR_line_MHz": 99.1}, "Hf2": {"Vzz_1e21_V_per_m2": 13.7, "asymmetry": 0.0, "Vzz_axis": "along c", "isotope": "177Hf", "quadrupole_coupling_size_MHz": 1117, "highest_NQR_line_MHz": 239}, "Mo": {"Vzz_1e21_V_per_m2": 6.77, "asymmetry": 0.0, "isotope": "95Mo", "quadrupole_coupling_size_MHz": 3.6, "highest_NQR_line_MHz": 1.08}, "Ag": {"Vzz_1e21_V_per_m2": -10.5, "asymmetry": 0.0}}}, "ground_state": {"method": "r²SCAN", "program": "dft", "energy_above_hull_meV_per_atom": 87, "magnetic_order": "none"}, "notes_on_the_results": {"notes": ["At Hf1, a coarser mesh of k-points changes the gradient by 6%.", "At Mo and Ag, a coarser mesh of k-points may change the gradient by up to a quarter, or by 0.04 × 10²¹ V/m² where it is small."]}, "run_times": {"this_property": ["r²SCAN single point with electric field gradients (6 atoms, 3,468 k-points): 17 s on 16 vCPUs (AMD EPYC).", "r²SCAN single point with electric field gradients (6 atoms, 1,600 k-points): 33 s on 4 vCPUs (AMD EPYC).", "Together these used 6.7 vCPU-minutes."]}}